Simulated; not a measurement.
{"fragment": "CH3CH(CH2)NC(CH2)NC(CH3)CH3", "formula": "C8H14N2", "face": "NiSi(111)", "about": "Part of a network of reactions for the thermal atomic layer deposition of NiSi on itself. The slab was cut from the crystal at rev-vdW-DF2's lattice (a = 5.156, b = 3.364, c = 5.600 Å), and is 8.2 Å thick, with its lowest 57% of atoms held and Ni and Si outermost. In rev-vdW-DF2 it had the lowest surface energy, by only 1 to 3%, of 39 endings of 9 low-index faces that aren't polar, each in its smallest cell, at chemical potentials midway between those of the film's equilibria with its two neighbouring solids. In rev-vdW-DF2's tests of this slab with Cl, CO and an adatom, a finer k-mesh than the energies' moved an energy of adsorption by up to 0.01 eV (0.8%), a wider cell (where the site was the same) by 0.009 eV (0.7%), and more held layers by 0.03 eV (2.3%), where the percentages are of those energies' mean size.", "method": "Plane-wave PAW DFT. rev-vdW-DF2 made the structures and vibrations, from starts that learned potentials proposed, and r²SCAN+rVV10, optB88-vdW and RPBE are single points on those structures. optB88-vdW is close kin to rev-vdW-DF2, so their agreement shows little, and RPBE has no dispersion, so it binds large fragments too weakly. A star marks what is adsorbed. Each fragment is alone in its cell on a clean face, where a film that grows is crowded and rough. Energies are electronic, with no zero-point energy unless they say so. The slab is Ni56Si64, with its lowest 68 atoms held, in a cell of 1.54 nm² by 25 Å, with a dipole correction. Its k-mesh is 2×2 shifted for structures and 3×3 shifted for energies, which are extrapolated from a Gaussian smearing of 0.2 eV. Each energy had a search for lower electronic states. rev-vdW-DF2's also tested for a magnet, and the other methods have spin only where it found one. Free molecules and solids were relaxed in rev-vdW-DF2 too, in cells and meshes of their own, and each method has one cutoff for them and the slab. Atoms count as bonded within 1.22 times the sum of their covalent radii plus 0.1 Å, and hollows of different stacking aren't told apart. Wavenumbers are with the slab held still, so by the reduced mass the stretch of a bond to one of its atoms is too low, by up to about half where that atom is much the lighter.", "search": "The learned potential PET-MAD relaxed 112 starts, which were made by docking it at random sites. It then tried 96 changes to the lowest. Another learned potential relaxed 144 more starts. DFT relaxed 2 of the proposed structures.", "known_errors": ["Against 9 binding energies of H, O and small molecules on Ru, Rh and Ir, derived from measurements, the mean absolute error was 0.33 eV (29% of the mean size) in rev-vdW-DF2, 0.49 (43%) in r²SCAN+rVV10, 0.33 (29%) in optB88-vdW and 0.29 (25%) in RPBE. In rev-vdW-DF2, all of them were too strong. RPBE's error is mostly that of NH₃ and two alkanes, which it binds too weakly or not at all. In rev-vdW-DF2, 7 differences between them of over 0.2 eV (0.61 on average) were 25% off, and 100% had the right sign. So rev-vdW-DF2 missed our pass mark (0.2 eV and 25%, with differences under 50% off and 85% right in sign). Trends between faces are barely tested. No measured case had a halogen, a precursor or a large ligand, or was on Mo or a compound.", "A random 75 early fragments were searched again, about three times as hard and from another seed. In rev-vdW-DF2 that found a state over 0.1 eV lower (3% of a mean formation energy) in 6 of them, by at most 0.8 eV. The larger ones among them had had about 50 to 65 starts on PET-MAD, where later ones have 112."], "first_starts_that_became_something_else_on_PET-MAD": {"cyclo[C(CH2)N(C(CH3)2)CH2CH(CH3)N]*": 3, "cyclo[C(NC(CH3)2)CH2CH2CH(CH3)N]*": 3, "cyclo[CH(CH3)CH2N(C(CH2)(NC(CH3)2))]*": 3, "cyclo[C(CH2)(NCH(CH2)(CH3))C(CH3)2N]*": 2, "others": 3}, "formation_energy_eV": {"reaction": "8 CH4(g) + 2 NH3(g) → CH3CH(CH2)NC(CH2)NC(CH3)CH3* + 12 H2(g)", "rev-vdW-DF2": 5.66, "r²SCAN+rVV10": 6.33, "optB88-vdW": 5.55, "RPBE": 9.31, "range": "3.76 eV, 56% of their mean size (0.78 eV without RPBE)", "signs": "agree"}, "in_rev-vdW-DF2": {"bonded": "C to 1 Ni; N to 1 Si (×2); C to 1 Si (×2)", "bonds_to_the_slab_Å": {"C1–Ni(s)": [2.16], "N5–Si(s)": [1.81], "C6–Si(s)": [1.98], "N15–Si(s)": [1.83], "C18–Si(s)": [1.92]}, "own_bonds_Å": {"C1–C4": 1.43, "C4–N5": 1.39, "N5–C6": 1.49, "C6–C7": 1.54, "C6–C11": 1.53, "C4–N15": 1.37, "N15–C16": 1.5, "C16–C18": 1.55, "C16–C21": 1.53}, "bader_charge_e": -2.46, "bader_charges_e": {"C1": -0.15, "C4": 0.8, "N5": -1.38, "C6": -0.24, "C7": 0.02, "C11": 0.02, "N15": -1.36, "C16": 0.31, "C18": -0.64, "C21": 0.03}, "work_function_eV": {"clean": 4.92, "with_it": 4.16}, "d_band_centre_of_the_bonded_atoms_when_clean_eV": -1.9, "largest_move_of_a_slab_atom_Å": 0.94, "poses_and_their_eV_above_it_on_the_structures_mesh": [["C to 1 Ni; N to 1 Si (×2); C to 1 Si (×2)", 0.0], ["N to 2 Si; C to 1 Si (×2); N to 1 Si", 0.12]], "structure_Å": "C1 0.00 0.00 1.72; H2 0.43 0.89 2.17; H3 -1.00 -0.24 2.08; C4 0.91 -1.09 1.55; N5 2.24 -0.77 1.30; C6 3.44 -1.50 1.77; C7 4.35 -0.48 2.47; H8 5.33 -0.92 2.69; H9 4.51 0.42 1.85; H10 3.88 -0.16 3.42; C11 3.17 -2.66 2.74; H12 4.14 -3.03 3.10; H13 2.60 -2.30 3.61; H14 2.63 -3.50 2.28; N15 0.52 -2.40 1.42; C16 -0.76 -2.82 2.10; H17 -1.58 -2.18 1.72; C18 -1.19 -4.29 1.86; H19 -0.46 -4.97 2.34; H20 -2.14 -4.41 2.41; C21 -0.60 -2.60 3.61; H22 0.15 -3.30 4.01; H23 -0.30 -1.58 3.85; H24 -1.56 -2.81 4.11; Ni(s) -0.34 0.71 -0.30; Si(s) 2.33 0.07 -0.31; Si(s) 4.25 -2.13 0.07; Si(s) 1.04 -3.08 -0.20; Si(s) -1.40 -4.95 0.07"}, "notes_on_the_results": {"doubts": ["It moves an atom of the slab by 0.94 Å, so it doesn't simply lie on the face as that was cut."]}, "run_times": ["a search for a fragment's poses with the learned potential PET-MAD (144 atoms): 1,454 s on 16 vCPUs (Intel Xeon).", "relaxations with a learned potential, and not DFT (144 atoms): 39 s on one shared H100.", "rev-vdW-DF2 relaxation of a slab, 3 runs (120 to 144 atoms): 55 to 637 s each on 16 vCPUs (AMD EPYC, Intel Xeon).", "rev-vdW-DF2 single point on a slab, with a search for lower electronic states, 3 runs (120 to 144 atoms): 33 to 802 s each on 16 vCPUs (AMD EPYC, Intel Xeon).", "r²SCAN+rVV10 single point on a slab, with a search for lower electronic states, 2 runs (120 to 144 atoms): 289 to 370 s each on 16 vCPUs (AMD EPYC).", "optB88-vdW single point on a slab, with a search for lower electronic states, 2 runs (120 to 144 atoms): 90 to 115 s each on 16 vCPUs (AMD EPYC).", "RPBE single point on a slab, with a search for lower electronic states, 2 runs (120 to 144 atoms): 68 to 73 s each on 16 vCPUs (AMD EPYC).", "rev-vdW-DF2 force constants of an adsorbate by finite differences in the DFT code, 4 runs (144 atoms): 903 to 1,128 s each on 16 vCPUs (AMD EPYC)."]}